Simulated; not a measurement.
{"formula": "LaZnSn", "space_group": "P-6m2", "property": "electric field gradients and quadrupole couplings", "method": {"name": "r²SCAN", "program": "dft", "known_error": "In our tests on 74 crystals, 83 quadrupole couplings of various elements lay typically 10% from the measured ones, and within 25% four times in five, though small ones can be far off."}, "notes": ["The gradients are for atoms at rest. Vzz is the tensor's principal value of largest size. A coupling is the size of eQVzz/h, for the isotope's tabulated quadrupole moment Q (Stone, IAEA, INDC(NDS)-0833, 2021).", "Spin–orbit coupling is left out, which can move the gradients at and beside Sn. In our tests it moved some heavy elements' by next to nothing, and Bi's in Bi₂Se₃ by over half."], "caution": "Some of these results are doubtful; see the notes after them.", "structure": {"cell": {"a": 4.512, "c": 4.498}, "sites": [["La", "1a", 0, 0, 0], ["Zn", "1d", "1/3", "2/3", 0.5], ["Sn", "1f", "2/3", "1/3", 0.5]], "relaxed_in": "r²SCAN", "starting_structure": "a guess, made by putting other elements into a structure that a learned potential had relaxed, and scaling its cell"}, "values": {"sites": {"La": {"Vzz_1e21_V_per_m2": 2.89, "asymmetry": 0.0, "Vzz_axis": "along c", "isotope": "139La", "quadrupole_coupling_size_MHz": 14.4, "highest_NQR_line_MHz": 3.08}, "Zn": {"Vzz_1e21_V_per_m2": 1.46, "asymmetry": 0.0, "isotope": "67Zn", "quadrupole_coupling_size_MHz": 4.31, "highest_NQR_line_MHz": 1.29}, "Sn": {"Vzz_1e21_V_per_m2": -5.36, "asymmetry": 0.0}}}, "ground_state": {"method": "r²SCAN", "program": "dft", "energy_above_hull_meV_per_atom": 45, "magnetic_order": "none"}, "notes_on_the_results": {"notes": ["At Zn and Sn, a coarser mesh of k-points may change the gradient by up to a quarter, or by 0.04 × 10²¹ V/m² where it is small.", "The remaining notes are on the crystal's structure and ground state.", "The crystal lies 45 meV per atom above another structure of this formula, one from the Materials Project in space group P6_3/mmc."]}, "run_times": {"this_property": ["r²SCAN single point with electric field gradients (3 atoms, 25×25×25 k-mesh): 31 s on 16 vCPUs (Intel Xeon).", "r²SCAN single point with electric field gradients (3 atoms, 18×18×18 k-mesh): 37 s on 4 vCPUs (Intel Xeon).", "Together these used 11 vCPU-minutes."]}}